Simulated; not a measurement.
{"series": "Decomposition of MO in the gas", "what_changes": "the metal M", "about": "These values are gathered from the members' own records, and the series may have further members that aren't given here. A pair of members is compared in the methods that have both. The methods disagree on it if two put it in opposite orders, each by more than any stated margin, and it's otherwise too close to tell if one is within that margin. Signs are counted likewise. A percentage is null where the mean size is within the margin. Agreement between methods doesn't show that they're right.", "quantities": [{"quantity": "log10 of the forward rate per second of the first step of decomposition, or of a ceiling on it, at 300 °C", "methods_and_checks": ["Single points in Gaussian bases in the DFT code, on PBE0-D3(BJ) structures, for the single steps that a search with the learned potential OrbMol-v2 found likeliest. Saddles have transition-state theory's rates, and bonds that break without one a ceiling, from rejoining at every collision. The rates are for 10 Pa of the vapour in 100 Pa of N2, and are forward ones alone, so less is lost where the products rejoin. Surfaces, chains and routes of several steps aren't counted, and can be far faster. Against 5 measured rates of silanes' and aluminium alkyls' eliminations at high pressure, the rates were off by a mean factor of 18.1 in ωB97M-V, 19.8 in PBE0-D3(BJ) and 86.0 in r²SCAN-D4. As free-energy barriers, in ωB97M-V, 8 differences between them of over 0.2 eV (0.68 on average) were 29% off, and 100% had the right sign. So ωB97M-V missed our pass mark (tenfold, with differences under 50% off and 85% right in sign). No transition metal's rate was checked, nor the slowing at low pressure."], "members": [{"member": "CoO", "note": "In ωB97M-V at 300 °C the fastest is CoO → Co + O, which has only a ceiling. It's for single molecules, with no oligomer counted. Its own record has doubts.", "ωB97M-V": -24.2, "PBE0-D3(BJ)": -25.5, "r²SCAN-D4": -32.5, "ωB97M(2)": -30.8, "CCSD(T)": -27.1}, {"member": "NiO", "note": "In ωB97M-V at 300 °C the fastest is NiO → Ni + O, which has only a ceiling. It's for single molecules, with no oligomer counted. Its own record has doubts.", "ωB97M-V": -23.4, "PBE0-D3(BJ)": -24.3, "r²SCAN-D4": -30.5, "ωB97M(2)": -32.6, "CCSD(T)": -28.1}, {"member": "CuO", "note": "In ωB97M-V at 300 °C the fastest is CuO → Cu + O, which has only a ceiling. It's for single molecules, with no oligomer counted. Its own record has doubts.", "ωB97M-V": -18.7, "PBE0-D3(BJ)": -17.4, "r²SCAN-D4": -21.8, "ωB97M(2)": -18.7, "CCSD(T)": -17.8}, {"member": "PtO", "note": "In ωB97M-V at 300 °C the fastest is PtO → Pt + O, which has only a ceiling. It's for single molecules, with no oligomer counted. Its own record has doubts.", "ωB97M-V": -22.4, "PBE0-D3(BJ)": -24.5, "r²SCAN-D4": -30.7, "ωB97M(2)": -25.6, "CCSD(T)": -26.1}], "agreement": {"margin": 0.5, "all methods": {"on_each_member's_sign": {"agree": 4, "disagree": 0}, "on_each_pair's_order": {"agree": 4, "disagree": 1, "too_close_to_tell": 1}}, "PBE0-D3(BJ) against ωB97M-V": {"on_each_member's_sign": {"agree": 4, "disagree": 0}, "on_each_pair's_order": {"agree": 5, "disagree": 0, "too_close_to_tell": 1}, "mean_difference": -0.75, "mean_absolute_difference_as_percent_of_the_mean_size": 6.3, "mean_absolute_difference_in_changes_between_members_as_percent_of_their_mean_size": 60.6}, "r²SCAN-D4 against ωB97M-V": {"on_each_member's_sign": {"agree": 4, "disagree": 0}, "on_each_pair's_order": {"agree": 5, "disagree": 0, "too_close_to_tell": 1}, "mean_difference": -6.7, "mean_absolute_difference_as_percent_of_the_mean_size": 30.2, "mean_absolute_difference_in_changes_between_members_as_percent_of_their_mean_size": 96.0}, "ωB97M(2) against ωB97M-V": {"on_each_member's_sign": {"agree": 4, "disagree": 0}, "on_each_pair's_order": {"agree": 5, "disagree": 1}, "mean_difference": -4.75, "mean_absolute_difference_as_percent_of_the_mean_size": 21.4, "mean_absolute_difference_in_changes_between_members_as_percent_of_their_mean_size": 177.1}, "CCSD(T) against ωB97M-V": {"on_each_member's_sign": {"agree": 4, "disagree": 0}, "on_each_pair's_order": {"agree": 5, "disagree": 1}, "mean_difference": -2.6, "mean_absolute_difference_as_percent_of_the_mean_size": 13.8, "mean_absolute_difference_in_changes_between_members_as_percent_of_their_mean_size": 100.6}}}]}